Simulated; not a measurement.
{"formula": "ScZrNiRu", "space_group": "Pmmm", "property": "Bader charges", "method": {"name": "r²SCAN, with Bader's analysis of the density", "program": "our DFT code", "known_error": "In our tests on over 100 crystals, our DFT code's and VASP's mean charges of an element differed by 0.01 e in the median, and by about 0.3 e at most, in perchlorates, where our DFT code's match a calculation with all the electrons."}, "notes": ["A Bader charge is not an oxidation state: in a salt it's usually smaller, and in an alloy it also counts how the atoms share the space.", "Our own script averages the atoms' charges, and gives any maximum of the density on a bond between two like atoms of a non-metal or metalloid to those atoms.", "Electrons between the atoms, as in an electride, count as an atom's unless the density has a maximum there."], "values": {"mean_charges_e": {"Sc": 1.52, "Zr": 1.45, "Ni": -1.25, "Ru": -1.72}, "mean_basin_volumes_Å3": {"Sc": 10.3, "Zr": 13.8, "Ni": 18.6, "Ru": 23.0}}, "structure": {"cell": {"a": 3.225, "b": 4.496, "c": 4.537}, "sites": [["Sc", "1a", 0, 0, 0], ["Zr", "1g", 0, 0.5, 0.5], ["Ni", "1f", 0.5, 0.5, 0], ["Ru", "1d", 0.5, 0, 0.5]], "relaxed_in": "r²SCAN", "starting_structure": "a calculated one from the Alexandria database"}, "ground_state": {"method": "r²SCAN", "program": "our DFT code", "energy_above_hull_meV_per_atom": 53, "magnetic_order": "none"}, "run_times": {"this_property": ["Our DFT code, r²SCAN single point with Bader charges (4 atoms, 3,146 k-points): 30 s on 4 vCPUs (AMD EPYC)."]}}